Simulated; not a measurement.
{"formula": "Cs2Sc2USe6", "space_group": "C2/m", "property": "electric field gradients and quadrupole couplings", "method": {"name": "r²SCAN+rVV10", "program": "dft", "known_error": "In our tests on 74 crystals, none a known magnet or with a U, 83 quadrupole couplings lay typically 10% from the measured ones, but small ones can be far off, and in four salts with nearly degenerate d orbitals Fe's Mössbauer splittings were mostly 1.6 to 3 times too large."}, "notes": ["The gradients are for atoms at rest. Vzz is the tensor's principal value of largest size. A coupling is the size of eQVzz/h, for the isotope's tabulated quadrupole moment Q (Stone, IAEA, INDC(NDS)-0833, 2021). A site's number counts its element's sites in the structure's order.", "Spin–orbit coupling is left out, which can move the gradients at and beside U. In our tests it moved some heavy elements' by next to nothing, and Bi's in Bi₂Se₃ by over half.", "The gradients are those of the magnetic state, whose order, uneven filling of the orbitals or slight distortion can give a site a gradient or an asymmetry that the structure's symmetry forbids. Where it makes a site's atoms differ, the largest is given. An NQR line leaves out the hyperfine field of that order, which would split it.", "The remaining notes are on the crystal's structure and ground state.", "A partly filled 5f shell has several states in r²SCAN, and a calculation can end in one that is up to 0.1 eV per atom above the lowest, with another gap and another ranking of the magnetic orders.", "The ground state's moments on uranium are the spins alone, without the orbital moments that spin–orbit coupling brings. The real moments on uranium, and their order, may be quite different, or they may vanish.", "r²SCAN puts the filled 5f levels of uranium too high and the empty ones too low, so the real gap may be much wider than r²SCAN's.", "With spin–orbit coupling a gap in r²SCAN+rVV10 is usually too narrow, so it needn't be nearer the real one than the gap without.", "r²SCAN+rVV10 can choose the wrong magnetic order, or give one to a crystal that really has none."], "caution": "The crystal's structure or ground state is in some doubt; see the notes after the results.", "values": {"sites": {"Cs": {"Vzz_1e21_V_per_m2": -13.0, "asymmetry": 0.03, "isotope": "133Cs", "quadrupole_coupling_size_MHz": 1.08, "highest_NQR_line_MHz": 0.232}, "Sc": {"Vzz_1e21_V_per_m2": 0.197, "asymmetry": 0.14, "Vzz_axis": "at 52° to its shortest bond (to Se)", "isotope": "45Sc", "quadrupole_coupling_size_MHz": 1.05, "highest_NQR_line_MHz": 0.224}, "U": {"Vzz_1e21_V_per_m2": null}, "Se1": {"Vzz_1e21_V_per_m2": -3.15, "asymmetry": 0.64}, "Se2": {"Vzz_1e21_V_per_m2": -3.48, "asymmetry": 0.58}}}, "structure": {"cell": {"a": 6.964, "b": 12.02, "c": 8.744, "beta": 104.99}, "sites": [["Cs", "4g", 0, 0.166, 0], ["Sc", "4h", 0, 0.3343, 0.5], ["U", "2c", 0, 0, 0.5], ["Se", "4i", 0.2883, 0, 0.3199], ["Se", "8j", 0.2314, 0.1711, 0.6785]], "relaxed_in": "r²SCAN+rVV10", "starting_structure": "a calculated one from the Alexandria database"}, "ground_state": {"method": "r²SCAN+rVV10", "program": "dft", "energy_above_hull_meV_per_atom": 0, "magnetic_order": "antiferromagnetic", "kind_of_order_is_decided_in_this_method": false}, "notes_on_the_results": {"notes": ["In 10²¹ V/m², Vzz comes out as +9.28 (asymmetry 0.25) at U. That isn't given as a value, since the f shell may be partly filled, and this calculation can't be relied on for which of its orbitals are filled.", "The remaining notes are on the crystal's structure and ground state.", "The magnetic order is undecided, since the orders that were compared may have ended in different structures or states.", "The ground state's band edges weren't searched for again with spin–orbit coupling, so its gap with that may be too wide."]}, "run_times": {"this_property": ["r²SCAN+rVV10 single point with electric field gradients (22 atoms, 64 k-points, spin-polarised): 13 min on 16 vCPUs (Intel Xeon)."]}}